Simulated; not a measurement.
{"material": "P-3m1 PtSe₂(0001) on Pm-3m RuAl(111)", "family": "joints between two conductors", "design": {"substrate": "RuAl", "film": "PtSe2", "fit": 1}, "method": "One abrupt interface between two stoichiometric slabs in vacuum, at 0 K, with the film strained to the substrate. Indices are on the axes of each space group's standard setting. Each crystal was relaxed beforehand in r²SCAN+rVV10 in VASP. The learned potential PET-MAD ranked its faces and endings, and with D3 chose the arrangement, and but for magnetic metals and some other magnets set the film's thinning and inner displacements and each slab's far face, which DFT holds as they are. r²SCAN+rVV10 in our DFT code (PAW, 480 eV, dipole correction) relaxed up to 6 Å on each side of the interface, and the same atoms of each slab alone, for up to three pairs of endings. The values are those of the pair with the highest work of separation less the cost of its two cuts, which is the potential's less what the bare slabs gain in DFT.", "check_against_measurements": {"summary": "The works were compared with published values for 30 pairs. The 6 pairs of solid elements, whose values rest on estimated surface energies, were 0.27 J/m² off (root mean square), but the 24 of a metal on a carbide, nitride or boride, mostly measured as liquid drops and then raised by 28% (the median by which the solid metals' calculated surface energies exceed their liquids' measured surface tensions), were 1.3 J/m² too high on average, and their differences hardly beat predicting none (1.15 against 1.26 J/m²). The work functions of 41 faces, nearly all of elements, were 0.31 eV off, and 0.11 eV too low on average. Works between other compounds, and the distance, are unchecked. About a fifth of the library was added after this comparison: most of its magnets, ordered alloys and semimetals, every crystal of over 24 atoms, and those with Pr, Nd or a noble gas.", "properties": {"work of separation": {"bar": "missed, with an error in a change of 1.18 J/m², against a bar of 0.45 and 1.44 for predicting no change", "least_change_taken_as_resolved": "1.45 J/m²"}, "contact potential": {"bar": "missed, with an error in a change of 0.41 eV, against a bar of 0.30 and 0.82 for predicting no change", "least_change_taken_as_resolved": "0.45 eV"}}}, "warnings": ["Nothing tests how far the two crystals would react in time, or whether this interface could be grown. Other faces, endings or oxygen contents can give very different values."], "caution": "Some of these results are doubtful; see the notes after them.", "substrate": {"formula": "RuAl", "space_group": "Pm-3m", "lattice_lengths_A": [2.979, 2.979, 2.979], "face": "(111)", "cells_in_the_ending": 1, "outer_planes_before_relaxing": "Ru, Al at 0.9 Å, Ru at 1.7 Å, Al at 2.6 Å", "on_the_relaxed_bare_face": "each element's outermost atom lies at a depth of 0.0 Å for Ru and 0.6 Å for Al", "bare_work_function_eV": 4.71}, "film": {"formula": "PtSe2", "space_group": "P-3m1", "lattice_lengths_A": [3.73, 3.73, 5.346], "face": "(0001)", "cells_in_the_ending": 1, "outer_planes_before_relaxing": "Se, Pt at 1.3 Å, Se at 2.6 Å", "on_the_relaxed_bare_face": "each element's outermost atom lies at a depth of 0.0 Å for Se and 1.4 Å for Pt", "note": "The lattice lengths are the unstrained crystal's, and the bare levels the strained film's.", "bare_work_function_eV": 4.95}, "fit": "4 cells of PtSe₂(0001) on 3 of RuAl(111), with [2-1-10] along [1-21], in 46.1 Å² and 78 atoms; the film is strained by −2.2% and −2.2% in the plane and +3.7% along its normal", "values": {"work_of_separation_J_per_m2": 1.92, "shortest_distance_across_A": 2.29, "contact_potential_eV": 0.24}, "standard_errors": {"contact_potential_eV": 0.27}, "definitions": {"work_of_separation_J_per_m2": "The energy to part the interface into two relaxed slabs, with the film still strained.", "shortest_distance_across_A": "The shortest distance between an atom of the substrate and one of the film.", "contact_potential_eV": "The film's work function less the substrate's, on the bare faces that join.", "standard_errors": "Rough allowances for tied endings, a field in a slab, charge in r²SCAN's bands or a semimetal's gap on the k-mesh. They aren't statistical, and leave out the method's own error."}, "search": ["the learned potential PET-MAD, with D3's dispersion, relaxed 32 placings of 2 pairs of endings, and has a work of separation of 2.18 J/m² for this one", "RuAl ends, before relaxing and in one cell of its face, in Ru, Al at 0.9 Å, Ru at 1.7 Å, Al at 2.6 Å", "PtSe₂ ends, before relaxing and in one cell of its face, in Se, Pt at 1.3 Å, Se at 2.6 Å"], "other_endings": ["in the same DFT with RuAl ending in Al, Ru at 0.9 Å, Al at 1.7 Å, Ru at 2.6 Å, which ranks 0.52 J/m² behind: contact potential +0.29 eV and work of separation 1.41 J/m², with a bare work function of 4.65 eV for RuAl and Se–Al nearest across (its joined cell's furthest atom, of Al, moved 0.32 Å)"], "bonding": "shortest distance across 2.29 Å (Se–Ru, the film's atom first); contacts within 1.17 times their covalent radii and 0.7 Å of both atoms' shortest: Se–Ru 15.2 per nm² at 2.29–2.63 Å, Se–Al 6.5 per nm² at 2.73–2.77 Å, Pt–Ru 2.2 per nm² at 2.96 Å", "structure": {"cell_A": [[0.0, 7.296, 0.0], [-6.319, -3.648, 0.0], [0.0, 0.0, 40.32]], "symbols": "Al Ru Al Ru Al Ru Al Ru Al Ru Al Ru Al Ru Al Ru Al Ru Al Ru Al Ru Al Ru Al Ru Al Ru Al Ru Al Ru Al Ru Al Ru Al Ru Al Ru Al Ru Se Pt Se Se Pt Se Se Pt Se Se Pt Se Se Pt Se Se Pt Se Se Pt Se Se Pt Se Se Pt Se Se Pt Se Se Pt Se Se Pt Se", "substrate_atoms": 42, "positions_from_the_learned_potential_A": [[-2.11, 1.21, 6.97], [-0.0, 7.29, 7.68], [-4.21, 2.43, 8.59], [-2.11, 1.22, 9.45], [-0.0, 7.3, 10.28], [-4.21, 2.43, 11.15], [-2.11, 1.22, 12.0], [-6.31, 3.65, 12.87], [-4.21, 2.43, 13.75], [-2.08, 1.22, 14.58], [-6.3, 3.65, 15.44], [-4.2, 2.34, 16.36], [-1.99, 1.37, 17.1], [-3.98, -0.12, 17.65], [-4.21, 4.86, 6.97], [-2.11, 3.65, 7.68], [-6.32, -1.22, 8.59], [-4.21, 4.86, 9.45], [-2.11, 3.65, 10.28], [-6.32, -1.22, 11.15], [-4.21, -2.43, 12.0], [-2.1, 3.64, 12.88], [-6.31, -1.22, 13.75], [-4.19, 4.84, 14.58], [-2.1, 3.64, 15.51], [-6.23, -1.18, 16.36], [-4.24, 4.7, 17.1], [-0.06, 7.25, 18.0], [-6.32, 1.21, 6.97], [-4.21, -0.0, 7.68], [-2.11, 6.08, 8.59], [-0.0, 4.86, 9.45], [-4.21, -0.0, 10.28], [-2.11, 6.08, 11.15], [0.0, 4.86, 12.0], [-4.22, 0.0, 12.8], [-2.12, -1.2, 13.73], [-0.05, 4.88, 14.57], [-4.25, 0.02, 15.21], [-2.18, -1.17, 16.41], [-6.32, 1.19, 17.12], [-2.12, 3.73, 18.24], [-3.3, 1.84, 33.35], [-5.41, 1.84, 31.99], [-4.36, 3.67, 30.66], [-3.31, 1.85, 27.88], [-5.41, 1.84, 26.53], [-4.36, 3.67, 25.18], [-3.34, 1.8, 22.56], [-5.42, 1.84, 21.17], [-4.41, 3.7, 19.67], [-3.3, -1.81, 33.35], [-5.41, -1.81, 31.99], [-4.36, 0.02, 30.66], [-3.31, -1.8, 27.88], [-5.41, -1.8, 26.53], [-4.36, 0.02, 25.18], [-3.29, -1.82, 22.51], [-5.41, -1.8, 21.16], [-4.39, 0.03, 19.88], [-0.14, 3.67, 33.35], [-2.25, 3.67, 31.99], [-1.2, 5.49, 30.66], [-0.15, 3.67, 27.88], [-2.26, 3.67, 26.53], [-1.2, 5.49, 25.18], [-0.17, 3.66, 22.51], [-2.27, 3.62, 21.22], [-1.08, 5.6, 19.61], [-0.14, 0.02, 33.35], [-2.25, 0.02, 31.99], [-1.2, 1.84, 30.66], [-0.15, 0.02, 27.88], [-2.26, 0.02, 26.53], [-1.2, 1.84, 25.18], [-0.16, 0.03, 22.49], [-2.28, 0.01, 21.16], [-1.17, 1.77, 19.66]], "relaxed_positions_A": [[-2.11, 1.21, 6.97], [0.0, 7.29, 7.68], [-4.21, 2.43, 8.59], [-2.11, 1.22, 9.45], [-0.0, 7.3, 10.28], [-4.21, 2.43, 11.15], [-2.11, 1.22, 12.0], [-6.32, 3.65, 12.89], [-4.23, 2.42, 13.75], [-2.07, 1.26, 14.6], [-6.32, 3.65, 15.46], [-4.23, 2.27, 16.4], [-1.98, 1.33, 17.12], [-4.21, -0.02, 17.63], [-4.21, 4.86, 6.97], [-2.11, 3.65, 7.68], [-6.32, -1.22, 8.59], [-4.21, 4.86, 9.45], [-2.11, 3.65, 10.28], [-6.32, -1.22, 11.15], [-4.21, -2.43, 12.0], [-2.11, 3.65, 12.93], [-6.3, -1.22, 13.75], [-4.2, 4.82, 14.6], [-2.11, 3.65, 15.56], [-6.17, -1.14, 16.41], [-4.19, 4.68, 17.12], [-0.01, 7.3, 18.0], [-6.32, 1.21, 6.97], [-4.21, -0.0, 7.68], [-2.11, 6.08, 8.59], [-0.0, 4.86, 9.45], [-4.21, -0.0, 10.28], [-2.11, 6.08, 11.15], [0.0, 4.86, 12.0], [-4.21, 0.0, 12.79], [-2.12, -1.2, 13.75], [-0.05, 4.87, 14.6], [-4.21, 0.01, 15.15], [-2.25, -1.12, 16.43], [-6.47, 1.28, 17.13], [-2.1, 3.65, 18.31], [-3.21, 1.86, 33.39], [-5.32, 1.86, 32.03], [-4.26, 3.68, 30.7], [-3.22, 1.86, 27.92], [-5.32, 1.86, 26.57], [-4.27, 3.69, 25.22], [-3.22, 1.86, 22.57], [-5.31, 1.84, 21.21], [-4.33, 3.69, 19.7], [-3.21, -1.79, 33.39], [-5.32, -1.79, 32.03], [-4.26, 0.04, 30.7], [-3.22, -1.79, 27.92], [-5.32, -1.79, 26.57], [-4.27, 0.04, 25.22], [-3.22, -1.75, 22.59], [-5.31, -1.78, 21.21], [-4.26, 0.03, 19.92], [-0.05, 3.68, 33.39], [-2.16, 3.68, 32.03], [-1.11, 5.51, 30.7], [-0.06, 3.69, 27.92], [-2.16, 3.69, 26.57], [-1.11, 5.51, 25.22], [-0.09, 3.67, 22.54], [-2.2, 3.7, 21.27], [-1.03, 5.59, 19.67], [-0.05, 0.04, 33.39], [-2.16, 0.04, 32.03], [-1.11, 1.86, 30.7], [-0.06, 0.04, 27.92], [-2.16, 0.04, 26.57], [-1.11, 1.86, 25.22], [-0.05, 0.03, 22.51], [-2.17, 0.04, 21.21], [-1.04, 1.72, 19.65]], "largest_force_eV_per_A": 0.048}, "notes_on_the_results": {"warnings": ["PtSe₂ has few states at its Fermi level, which its faces, strain or doping can therefore move, and it's calculated without spin–orbit coupling. On this k-mesh its slab shows a gap of 0.54 eV, within which that level is unsure, and the standard errors allow half of it.", "The calculated cell of PtSe₂ differs in shape from its measured one by over 5%, so the fit and the strains may not be the real crystal's."]}, "run_times": ["structure search with the learned potential PET-MAD and D3 (78 atoms): 110 s on 16 vCPUs (AMD EPYC).", "r²SCAN+rVV10 relaxation of a slab in our DFT code, 5 runs (36 to 78 atoms): 38 to 554 s each on 16 vCPUs (AMD EPYC).", "r²SCAN+rVV10 single point of a slab in our DFT code, 2 runs (78 atoms): 194 to 302 s each on 60 vCPUs (AMD EPYC, Intel Xeon).", "r²SCAN+rVV10 single point of a slab in our DFT code, 3 runs (36 to 42 atoms): 87 to 137 s each on 16 vCPUs (AMD EPYC)."]}